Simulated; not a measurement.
{"formula": "CaN2", "space_group": "I4/mmm", "property": "phonon-limited electrical resistivity", "method": {"name": "An attempt at harmonic phonons and their coupling to the electrons by linear response in r²SCAN, without spin–orbit coupling, and then at the Boltzmann equation, whose result our own script scales to the converged plasma energy", "program": "dft", "known_error": "In our tests it gave 0.35 to 1.6 times the measured resistivities of 37 compounds, and typically 0.85 times."}, "caution": "Some of these results are doubtful; see the notes after them.", "structure": {"cell": {"a": 3.603, "c": 5.96}, "sites": [["Ca", "2a", 0, 0, 0], ["N", "4e", 0, 0, 0.3943]], "relaxed_in": "r²SCAN", "starting_structure": "a calculated one from the Materials Project"}, "values": {"resistivity_300K_microohm_cm": null}, "ground_state": {"method": "r²SCAN", "program": "dft", "energy_above_hull_meV_per_atom": 0, "magnetic_order": "antiferromagnetic"}, "notes_on_the_results": {"notes": ["No value is given. The ground state has moments, which a run in PBEsol didn't keep, and this calculation is of the crystal without them.", "The run for the linear response has 4.6 times as many states at the Fermi level as the ground state's, so its coupling could be that of another state. Relaxed again, its volume is 1.9% smaller. The run's numbers follow all the same. They may be far off.", "The DFT code relaxed the crystal again in r²SCAN, where its volume is 1.9% smaller. Linear response gave its harmonic phonons and their coupling to the electrons, on a mesh that stands for a supercell 12 Å wide. The electrons' smearing of 0.4 eV, with which the phonons were calculated, can hide a weak charge-density wave. For the sums over the Fermi surface, the phonons and their coupling were interpolated onto a much denser mesh.", "By the Boltzmann equation, phonons give a perfect crystal 15.5 μΩ cm at 300 K, as the inverse of its mean conductivity. It is 19.8 in the plane of a and b, and 10.9 along c.", "Carriers, in r²SCAN: a plasma energy of 5.57 eV, 0.41 states per eV per atom at the Fermi level, and a root mean square speed of 0.61 × 10⁶ m/s. The plasma energy is a root mean square over directions. It is 4.64 in the plane of a and b, and 7.08 along c.", "Scattering: λ = 0.43, and λ_tr = 0.48 with each collision counted by how much it turns the current. Half of λ_tr comes from phonons under 31.0 meV. The lifetime, by Drude's formula, is 10.1 fs.", "In μΩ cm, the resistivity is 1207 λ_tr over the square of the plasma energy in eV, times 0.87 for how fully 300 K excites the phonons, and times 0.97 for the rest: the current favours the states that scatter least, and the bands change within kT of the Fermi level. With only the temperature and the phonons' excitation changed, as in Ziman's formula, it rises by 0.407% per K at 300 K, and falls to 1.45 μΩ cm at 77 K, where that formula errs high. Half of the resistivity at 77 K comes from phonons under 17.9 meV.", "The mean free path, weighted by the current, is 7.48 nm. A square wire 8 nm wide along c, the best of three directions at right angles, would have 14.9 μΩ cm, if its walls scatter every electron diffusely. Wires in other directions may differ: in our two tests on cubic metals, they gave up to 7% more in NiAl, and about twice as much in ReO₃.", "By Drude's formula, the resistivity is scaled from the plasma energy on the Fermi surface's mesh to the converged one. The mean free path isn't scaled, and its change with the mesh isn't given. With an eighth of the points on the mesh for the Fermi surface, the resistivity comes out 1% lower, and the wire's differs by 1%. The full mesh's density of states is within 3% of the converged one. The phonons' own mesh wasn't refined. At q = (0.5, 0, 0.5) in the reciprocal axes of the cell that is given, where a distortion would double the primitive cell, the phonons are merely interpolated, so an instability there could be missed.", "The remaining notes are on the crystal's structure and ground state.", "Only some starts reach its moments, and DFT often gives such a metal moments that the real one lacks, so this one's may not be real.", "The ground state's bands, in r²SCAN, touch or overlap only slightly, and that functional can close a real gap."]}, "run_times": {"this_property": ["r²SCAN single point (3 atoms, 245 k-points): 4 s on 4 vCPUs (AMD EPYC).", "r²SCAN relaxation (3 atoms, 10×10×10 k-mesh, 6 steps): 10 s on 4 vCPUs (AMD EPYC).", "r²SCAN relaxation (3 atoms, 5,488 k-points, 5 steps): 6 s on 16 vCPUs (AMD EPYC).", "r²SCAN DFPT electron–phonon coupling with its ground state, Boltzmann resistivity and Eliashberg equations (3 atoms, 864 k-points, 32-point q-mesh, 32,000-point fine k- and q-mesh): 19 min on 16 vCPUs (AMD EPYC).", "Together these used 5.1 vCPU-hours."]}}